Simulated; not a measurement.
{"formula": "SrSc2F8", "space_group": "C2/m", "property": "point defect", "of": {"defect": "Sr on Sc's site"}, "method": {"name": "HSE06 supercell at one k-point, with the atoms held where r²SCAN left them after a search in PBEsol, and corrected for its size", "program": "VASP 6.6.1, with our DFT code for the band gap and the permittivities, and pydefect 0.10.1 for the correction", "known_error": "This sort of defect wasn't checked systematically, but donors' levels deeper than 0.1 eV were 0.3 eV from measured ones on average, and anion vacancies' 0.5 eV; it binds localised holes less deeply than our study in r²SCAN, by up to 2 eV in the widest gaps."}, "notes": ["Charges from +1 to −1 were calculated, in a supercell of 66 atoms whose images lie 9.5 Å apart. There, at one mean-value k-point, away from Γ, VASP relaxed ten defect structures with PBEsol, and then, with r²SCAN, the best at each charge that the defect held. A relaxation stops, often at its first step in the second functional, once it is predicted to gain under 4 meV more in the first or 8 meV in the second, and that gain is counted. One that runs out of steps may have up to 50 meV left. The size correction (after Kumagai and Oba) uses a static permittivity of 10.9 to 13.7 by axis.", "Only the nearest neighbours are listed, so longer bonds may be left out.", "The remaining notes are on the crystal's structure and ground state.", "The gap of a halide in r²SCAN is typically 25 to 35% too narrow, by our tests."], "caution": "Some of these results are doubtful; see the notes after them.", "structure": {"cell": {"a": 6.547, "b": 9.784, "c": 4.026, "beta": 100.07}, "sites": [["Sr", "2a", 0, 0, 0], ["Sc", "4h", 0, 0.3237, 0.5], ["F", "4g", 0, 0.2593, 0], ["F", "4i", 0.3928, 0, 0.2216], ["F", "8j", 0.1894, 0.1388, 0.5674]], "relaxed_in": "r²SCAN", "starting_structure": "a calculated one from the Alexandria database"}, "values": {"host_band_gap_eV": 8.1, "stable_charges": [0, -1], "further_charges_may_be_stable": true, "transition_levels": [{"charges": "0/-1", "above_valence_band_eV": 1.1, "below_conduction_band_eV": 7.0}]}, "ground_state": {"method": "r²SCAN", "program": "our DFT code", "energy_above_hull_meV_per_atom": 13, "magnetic_order": "none"}, "notes_on_the_results": {"notes": ["VASP then ran HSE06 on two of the defect's structures and on the perfect cell, with the atoms held. Those are the states that were stable in r²SCAN or might become so, and the hybrid hasn't tested any other charge. The valence-band top is the perfect cell's highest level, moved by r²SCAN's step from its k-point to the true top, and the gap of 8.1 eV is HSE06's by our DFT code.", "As the Fermi level rises through the gap, the defect's charge goes from 0 to −1. (0/−1) lies 1.10 eV above the valence-band top and 7.00 eV below the conduction-band bottom. No positive state was found to be stable in the gap (but no starting structure put a second hole into the first one's distortion).", "Counting from the valence-band top, the study from r²SCAN's energies, in the same gap, has (0/−1) at 2.21 eV. That study's energy at a charge of 0 isn't plain r²SCAN's, whose self-interaction tends to spread a carrier. The trapped hole's energy is taken from its orbital, as calculated in the same structure without that carrier.", "At a charge of −1, it has 8 F at 2.36 to 2.43 Å, where Sc had 8 F at 2.11 to 2.18 Å. At a charge of 0, with one unpaired electron and 94% of the atoms' spin on two F, it has 8 F at 2.34 to 2.50 Å, where Sc had 8 F at 2.11 to 2.18 Å.", "With self-interaction taken out, the study in r²SCAN traps a hole 2.21 eV from the valence-band top, at a charge of 0. Methods can differ by half an eV or more on such a carrier, even on one structure.", "HSE06 often makes so wide a gap too narrow, by a few tenths of an eV or, in the widest, by over 2 eV, so levels may lie further from one edge or both than is given, and one just inside the true gap may be missed."]}, "run_times": {"this_property": ["Our DFT code, r²SCAN single point (11 atoms, 80 k-points): 13 s on 4 vCPUs (Intel Xeon).", "Our DFT code, HSE06 single point with band energies (11 atoms, 45 k-points, bands at 3 k-points): 24 s on 16 vCPUs (AMD EPYC).", "Our DFT code, r²SCAN single point with band energies (11 atoms, 175 k-points, bands at 4 k-points): 20 s on 4 vCPUs (Intel Xeon).", "Our DFT code, r²SCAN DFPT Γ-point phonons, permittivity and Born charges with their ground state (11 atoms, 80 k-points, further k-points of its own for the field's response): 18 s on 16 vCPUs (AMD EPYC).", "pydefect, finite-size charge corrections, 18 runs: 2 to 4 s each on 4 vCPUs, summing to 45 s.", "Its runs, timed or not, include those on the perfect crystal, and the semilocal search for the defect's structures."]}}